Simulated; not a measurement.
{"formula": "YbUSi2O7", "space_group": "C2", "property": "band gap", "method": {"name": "HSE06, without phonons or spin–orbit coupling", "program": "dft", "known_error": "We have no test on such magnets, and in our tests on four magnetic dioxides of actinides HSE06 missed the measured gap by 0.3 eV on average."}, "notes": ["HSE06 with spin–orbit coupling isn't set up here for magnets.", "Spin–orbit coupling, which is left out, splits a partly filled f shell, and may change this gap markedly.", "Coordinates of k are in the reciprocal axes of the conventional cell.", "The remaining notes are on the crystal's structure and ground state.", "r²SCAN binds trivalent Yb too weakly, by about 0.6 eV for each Yb atom beyond its usual error, and divalent YbCl₂ by 0.4, in our tests against measurement. It also puts Yb's filled 4f levels too high, which narrows the gap of a compound of divalent Yb or closes it.", "The ground state's moments on uranium are the spins alone, without the orbital moments that spin–orbit coupling brings. The real moments on uranium, and their order, may be quite different, or they may vanish.", "r²SCAN+U can choose the wrong magnetic order, or give one to a crystal that really has none."], "caution": "The crystal's structure or ground state is in some doubt; see the notes after the results.", "values": {"band_gap_eV": 0.28, "gap_type": "direct", "valence_top_at": "zone-boundary point k = (0, 1, 0.5)", "conduction_bottom_at": "zone-boundary point k = (0, 1, 0.5)", "least_direct_gap_eV": 0.28, "band_gap_with_spin_orbit_eV": null, "sizes_of_the_largest_moments_within_atomic_spheres_μB": {"U": 1.94, "Yb": 0.32}}, "structure": {"cell": {"a": 7.007, "b": 9.136, "c": 4.75, "beta": 101.46}, "sites": [["Yb", "2a", 0, 0, 0], ["U", "2a", 0, 0.6095, 0], ["Si", "4c", 0.2152, 0.3069, 0.4154], ["O", "2b", 0, 0.3197, 0.5], ["O", "4c", 0.1262, 0.8035, 0.2843], ["O", "4c", 0.2408, 0.4521, 0.2266], ["O", "4c", 0.2305, 0.159, 0.2295]], "relaxed_in": "r²SCAN+U (U = 1 eV on uranium)", "starting_structure": "a calculated one from the Alexandria database"}, "ground_state": {"method": "r²SCAN+U", "program": "dft", "energy_above_hull_meV_per_atom": 1, "band_gap_eV": 0.0, "band_gap_with_spin_orbit_eV": 0.0, "magnetic_order": "ferromagnetic", "kind_of_order_is_decided_in_this_method": false}, "notes_on_the_results": {"notes": ["Both edges belong to the majority spin.", "The remaining notes are on the crystal's structure and ground state.", "The magnetic order is undecided, since the lowest states are too close to rank with confidence.", "The ground state's Fermi level lies about 0.2 eV below a gap of about 0.8 eV, with 1 hole between them for every 11 atoms.", "The crystal comes out as a metal with its U, which suits insulators: a U favours moments, and an order of charges or orbitals that would open a gap can be missed."]}, "run_times": {"this_property": ["HSE06 single point with band energies, with its SCF unconverged, 3 runs (11 atoms, 135 k-points, spin-polarised): from 41 s to 1.9 min (both of those: bands at 14 k-points) on 16 vCPUs, summing to 4.4 min.", "HSE06 single point with band energies, 3 runs (11 atoms, 135 k-points, spin-polarised): from 33 min (bands at 5 k-points) to 65 min (bands at 14 k-points) on 16 vCPUs (Intel Xeon), summing to 2.3 h.", "PBEsol+U single point, 2 runs (11 atoms, 16 k-points, spin-polarised): 40 to 79 s each on 4 vCPUs (Intel Xeon).", "PBEsol+U search for the lowest filling of the orbitals (11 atoms, 16 k-points, spin-polarised, light settings): 2.3 min on 4 vCPUs (Intel Xeon).", "Together these used 38 vCPU-hours."]}}